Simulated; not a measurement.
{"formula": "Ti2Ir9Zn", "space_group": "P4/mmm", "property": "vacancy", "of": {"defect": "Zn vacancy", "charge": 0}, "method": {"name": "r²SCAN supercell, relaxed in a fixed cell", "program": "dft", "known_error": "In 25 pure metals the vacancy's energy was 0.3 eV from the measured one on average and up to 1.1 eV off; no alloy or metallic compound was checked, and of magnetic compounds only two oxides, whose O vacancies were 0.3 and 0.9 eV too high."}, "notes": ["It is in a supercell of 96 atoms that repeats every 10.9 Å.", "In the compound the chemical potential of Zn is at most its element's, and wherever it is lower, the vacancy costs less by as much.", "The values leave out spin–orbit coupling."], "structure": {"cell": {"a": 3.851, "c": 11.512}, "sites": [["Ti", "2g", 0, 0, 0.3297], ["Ir", "1c", 0.5, 0.5, 0], ["Ir", "2e", 0, 0.5, 0.5], ["Ir", "2h", 0.5, 0.5, 0.3344], ["Ir", "4i", 0, 0.5, 0.1676], ["Zn", "1a", 0, 0, 0]], "relaxed_in": "r²SCAN", "starting_structure": "a calculated one from the Alexandria database"}, "values": {"formation_energy_with_its_atom_put_in_its_element_eV": 2.29, "the_same_with_no_atom_moved_eV": 2.44, "element_as": "hcp Zn (space group P6_3/mmc)", "change_of_net_moment_muB": 0.0}, "ground_state": {"method": "r²SCAN", "program": "dft", "energy_above_hull_meV_per_atom": 55, "magnetic_order": "none"}, "notes_on_the_results": {"notes": ["Relaxing moves the nearest atoms: 12 Ir by 0.05 Å inwards on average.", "A learned potential (PET-OMat) gave DFT its first guess, and found no other low minimum by pushing the atoms around this vacancy."]}, "run_times": {"this_property": ["The learned potential PET-OMat, relaxations of a supercell with a vacancy (95 atoms, 1 defect position): 32 s on 16 vCPUs (Intel Xeon).", "r²SCAN relaxation in a fixed cell, 2 runs (3×3×3 k-mesh, 4 steps): 47 s (95 atoms) and 91 s (96 atoms) on 16 vCPUs (Intel Xeon).", "r²SCAN single point, 4 runs (95 atoms): from 41 s (3×3×3 k-mesh) to 3.8 min (108 k-points) on 16 vCPUs (Intel Xeon), summing to 8.3 min.", "r²SCAN single point, 2 runs (12 atoms): 18 s (216 k-points) and 46 s (864 k-points) on 4 vCPUs (Intel Xeon).", "Together these used 3.0 vCPU-hours.", "Its runs, timed or not, include those on the perfect crystal, but not any shared ones behind its element's energy."]}}